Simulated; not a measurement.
{"formula": "Mg2Zr2CuAgAu2", "space_group": "P-4m2", "property": "optical response and colour of a metal", "method": {"name": "r²SCAN", "program": "dft", "known_error": "In our tests on 21 metals, its reflectance near 633 nm missed the measured one by 4 percentage points in the median, but by 19 to 28 in copper, TiN and AuAl₂, and in an earlier test by 38 in VN."}, "notes": ["The spectrum is that of independent particles, without local fields or spin–orbit coupling. The free electrons' damping isn't calculated, but taken as 0.1 eV. The transitions between bands are smeared by 0.1 eV, and their lifetimes, which would smooth peaks and dips, are left out.", "A reflectance is a flat surface's at normal incidence, and the colour is that of its mirror reflection in daylight. They and ε are means over polarisations. The film is free-standing and has that mean ε, and the sunlight is AM1.5G. The sphere is far smaller than the wavelength, and a value for a range is a mean over photon energy.", "r²SCAN puts the filled d bands of Au too high, so any transitions from them begin too low, in a true metal by some tenths of an eV.", "The lowest plasmon is taken as the first energy at which ε₁ rises through zero with an ε₂ under 2, or under 5 if that zero is sharp. The strongest peak of energy loss can lie far higher. Over 8 eV ε₁ often grazes zero, so the plasmon can be many eV wide, and another zero could have counted. Its energy hasn't been tested against measurement."], "structure": {"cell": {"a": 4.669, "c": 6.641}, "sites": [["Mg", "2g", 0, 0.5, 0.2478], ["Zr", "2g", 0, 0.5, 0.7615], ["Cu", "1a", 0, 0, 0], ["Ag", "1c", 0.5, 0.5, 0.5], ["Au", "1b", 0.5, 0.5, 0], ["Au", "1d", 0, 0, 0.5]], "relaxed_in": "r²SCAN", "starting_structure": "a calculated one from the Open Quantum Materials Database"}, "values": {"unscreened_plasma_energy_of_free_electrons_eV": 3.98, "least_unscreened_plasma_energy_over_polarisations_eV": 3.9, "polarisation_of_plasmon_and_onset": "none, as they are those of the mean ε", "lowest_plasmon_eV": 12.77, "interband_onset_eV": null, "reflectance_percent": {"450 nm": 40, "550 nm": 50, "633 nm": 48, "650 nm": 48}, "permittivity_at_633_nm": {"ε1": -0.09, "ε2": 14}, "interband_ε2": {"0.5 eV": 42, "0.75 eV": 47, "1 eV": 35, "1.25 eV": 28, "1.5 eV": 20, "2 eV": 15, "3 eV": 7.8, "5 eV": 8.3}, "plasmonic_quality_−ε1/ε2_at_633_nm": 0.01, "colour_CIELAB": {"L*": 76, "a*": -3, "b*": 10, "C*": 11}, "sunlight_absorbed_by_an_opaque_piece_percent": 44, "daylight_through_a_10_nm_film_percent": 33, "width_of_hyperbolic_range_eV": 0.0, "absorption_of_a_small_sphere_in_water_um2_per_um3": {"400 to 700 nm": 22, "700 to 1350 nm": 6.4}, "mean_interband_ε2_from_800_to_2500_nm": 35}, "ground_state": {"method": "r²SCAN", "program": "dft", "energy_above_hull_meV_per_atom": 6, "magnetic_order": "none"}, "notes_on_the_results": {"notes": ["The free electrons' plasma energy is 3.98 eV (4.0 across c and 3.9 along c). The mean ε₁ first rises through zero at 2.68 eV, but with an ε₂ of 9.3 that is too damped to count as a plasmon. The lowest zero that is sharp, or has little loss, is the plasmon at 12.77 eV.", "Up to 8 eV, the mean ε₂ of the transitions between bands has local peaks of 52 at 0.6 eV, 13 at 4.4 eV and 9.1 at 6.6 eV. It is already over 1 at 0.3 eV, the lowest energy that is looked at, so no onset is given. A clear window, in which it stays under 1 just above the plasmon, is looked for only where the plasmon lies under 5 eV.", "Between 0.5 and 5 eV, a small sphere of it in water absorbs with its most prominent peak at 2.90 eV, where its cross-section for each volume is 30 μm² per μm³ and ε is 0.92 + 8.0i. By 5 eV that cross-section has risen further, to 62. The sphere's plasmon needs ε₁ near −3.5 and a small ε₂.", "From 5.86 eV to 6.08 eV, ε₁ is negative for one polarisation and positive for another, and that is the widest of several such stretches. But to count as hyperbolic it has to be larger in size than ε₂ in both, and no such range is 0.05 eV wide. Within that stretch it comes nearest at 6.03 eV, where ε is −0.11 + 7.1i across c and 0.12 + 7.3i along c."]}, "run_times": {"this_property": ["r²SCAN single point with independent-particle optics (8 atoms, 392 k-points, 196-point k-mesh for the optics, 115 bands, k·p interpolation between the k-points): 68 s on 4 vCPUs (AMD EPYC)."]}}